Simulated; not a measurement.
{"formula": "Ac2HfP2N6", "space_group": "R-3m", "property": "refractive index and optical absorption", "method": {"name": "r²SCAN by independent particles, moved to HSE06's gap, without excitons, local fields, phonons or spin–orbit coupling", "program": "dft", "known_error": "In our tests on 54 crystals with direct gaps over 1.2 eV, it missed the refractive index measured below the gap by 3% on average, while Abbe numbers were about a quarter too high, and absorption near the edge was often only half the measured."}, "notes": ["The onsets share the error of HSE06's gap. In our tests on 150 semiconductors to which it gave 1 to 4 eV, HSE06 missed the measured gap by 0.3 eV on average, and was up to about 1 eV too narrow in ionic ones.", "The remaining notes are on the crystal's structure and ground state.", "The gap in r²SCAN is typically 20 to 30% too narrow, by our tests.", "With spin–orbit coupling a gap in r²SCAN is usually too narrow, so it needn't be nearer the real one than the gap without."], "caution": "Some of these results are doubtful; see the notes after them.", "values": {"refractive_index_at_long_wavelengths": 2.49, "electronic_permittivity": 6.18, "refractive_index_at_589_nm": 2.59, "refractive_index_at_589_nm_by_polarisation": {"across c": 2.61, "along c": 2.53}, "birefringence_at_long_wavelengths": 0.084, "birefringence_at_589_nm": 0.086, "abbe_number": 20, "onset_of_direct_absorption_at_1_per_μm_eV": 3.7, "onset_above_band_gap_eV": 0.87, "onset_of_direct_absorption_at_10_per_μm_eV": 4.29, "direct_absorption_at_589_nm_per_μm": 0, "efficiency_of_an_ideal_solar_cell_0.5_μm_thick_by_direct_absorption_percent": 0.5}, "structure": {"cell": {"a": 5.686, "c": 16.475}, "sites": [["Ac", "6c", 0, 0, 0.2332], ["Hf", "3a", 0, 0, 0], ["P", "6c", 0, 0, 0.4363], ["N", "18h", 0.1593, 0.8407, 0.588]], "relaxed_in": "r²SCAN", "starting_structure": "a calculated one from the Alexandria database"}, "ground_state": {"method": "r²SCAN", "program": "dft", "energy_above_hull_meV_per_atom": 0, "magnetic_order": "none"}, "notes_on_the_results": {"notes": ["Every transition is moved up by 0.60 eV, which makes the least direct gap 3.25 eV, as in HSE06. The band gap in HSE06 is 2.83 eV, and without phonons nothing is absorbed between the two.", "The transition across r²SCAN's least direct gap, at Γ, is forbidden or nearly so: its Kane energy 2|p|²/m is under 0.01 eV. The first transition at that point whose mean Kane energy is 1 eV or more lies 1.18 eV higher.", "Direct absorption that is under 1 per μm, but can still matter in a thick piece, begins at the least direct gap of 3.25 eV.", "Some polarisation reaches 1 per μm at 3.67 eV, and at 3.82 eV all of them do, a spread of 0.14 eV. By axis, it is first reached at 3.82 eV across c and 3.67 eV along c.", "Up to 10 eV, the mean ε₂, smoothed by 0.1 eV, has peaks of 11 at 5.7 eV and 8.5 at 8.5 eV.", "Sunlight (AM1.5G) offers 2.9 mA/cm² above the band gap of 2.83 eV, of which a film 500 nm thick on a mirror, with no reflection at its front, absorbs 0.2 by direct transitions. With only the radiative loss of a perfect absorber with that gap, a film's efficiency would be 0.5%. With so indirect a gap a real film also absorbs with a phonon's help, as silicon does, and could be far more efficient.", "Spin–orbit coupling, which is left out, narrows the least direct gap by 0.10 eV, and may move the onsets by as much."]}, "run_times": {"this_property": ["HSE06 single point with band energies (11 atoms, 4×4×4 k-mesh, bands at 1 k-point): 16 s on 16 vCPUs (Intel Xeon).", "r²SCAN single point with independent-particle optics, 2 runs (11 atoms, 100 k-points): 26 s (1 k-point for the optics, 47 empty bands) and 2.1 min (63 empty bands, k·p interpolation between the k-points) on 4 vCPUs.", "Together these used 15 vCPU-minutes."]}}